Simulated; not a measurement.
{"formula": "V6Cr5Ga", "space_group": "Immm", "property": "orbital make-up of the electronic states", "method": {"name": "r²SCAN, with Löwdin's projections of the states", "program": "our DFT code", "known_error": "In our tests on 61 crystals, our DFT code and VASP agreed within 0.05 eV on a centre and 1 point on a share nine times in ten, but another choice of orbitals often changes a share by 10 to 60% of itself, and typically moves a centre by 0.1 eV, or by 0.3 for an early metal's d and 0.7 for a metal's p."}, "notes": ["Our DFT code projects the states on free atoms' orbitals, made orthogonal by Löwdin's method, and our own script averages over energy, so counts and shares are approximate.", "A shell's centre is the mean energy of the middle 80% of its filled states, over all its element's atoms, and its marks are the means around their 10% and 90% points. Its count includes its share of the bonds, so a formally empty shell has one too.", "Energies are from the Fermi level, and states are counted down to −17 eV. A shell may have gaps between its marks, so its centre is a mean and needn't be a level. Weight in a distant band can pull a mark far out, and the centre too.", "Densities of states are of both spins, and are converged to about 5%, except beside narrow peaks and in dips. Those at the Fermi level are averaged over about 0.1 eV, so beside a steep edge they take in its tail.", "The rest of the states lies in shells that aren't named, such as most elements' outer s, or in no orbital, as between the atoms. Most metals' empty p shells aren't projected on, so their neighbours' counts and shares take in part of that weight.", "The remaining notes are on the crystal's structure and ground state.", "r²SCAN puts the magnetic metals Cr, Fe and Co too low in energy beside many of their compounds, so one that has been made can seem unstable, most of all where that element is among its competing phases.", "r²SCAN can give a metal moments that are too large, or that the real one lacks, and can choose the wrong order."], "structure": {"cell": {"a": 4.152, "b": 5.955, "c": 12.525}, "sites": [["V", "4g", 0, 0.234, 0], ["V", "8l", 0, 0.2556, 0.3299], ["Cr", "2b", 0, 0.5, 0.5], ["Cr", "4i", 0, 0, 0.1683], ["Cr", "4j", 0.5, 0, 0.3392], ["Ga", "2c", 0.5, 0.5, 0]], "relaxed_in": "r²SCAN", "starting_structure": "a calculated one from the Alexandria database"}, "values": {"filled_shells": {"V 3d": {"electrons_per_atom": 3.9, "centre_eV": -1.63, "lower_mark_eV": -3.3, "upper_mark_eV": -0.4}, "Cr 3d": {"electrons_per_atom": 5.2, "centre_eV": -1.65, "lower_mark_eV": -3.2, "upper_mark_eV": -0.5}, "Ga 4s": {"electrons_per_atom": 1.2, "centre_eV": -7.32, "lower_mark_eV": -8.4, "upper_mark_eV": -3.5}, "Ga 4p": {"electrons_per_atom": 2.7, "centre_eV": -3.01, "lower_mark_eV": -5.1, "upper_mark_eV": -0.8}}, "states_at_the_fermi_level_per_eV_per_atom": 0.89, "mean_states_per_eV_per_atom_in_ranges_from_the_fermi_level": {"−1.5 to 0 eV": 1.48, "−0.3 to 0 eV": 1.0, "0 to 0.3 eV": 0.68, "0 to 1.5 eV": 0.52}, "shares_at_the_fermi_level_percent": {"V 3d": 56, "Cr 3d": 25, "Ga 4p": 3, "the rest": 15}, "states_at_the_fermi_level_per_eV_per_atom_of_its_element": {"V 3d": 1.01, "Cr 3d": 0.54, "Ga 4s": 0.046, "Ga 4p": 0.28}}, "ground_state": {"method": "r²SCAN", "program": "our DFT code", "energy_above_hull_meV_per_atom": 64, "magnetic_order": "ferrimagnetic"}, "notes_on_the_results": {"notes": ["Within 1.5 eV of the Fermi level the density of states, per eV and atom and averaged over about 0.1 eV, is highest (1.85) at −0.90 eV. It stays above half of that from −2.18 to −0.03 eV, which reaches beyond those 1.5 eV. Within 1.5 eV of the Fermi level it is lowest (0.35) at +1.25 eV."]}, "run_times": {"this_property": ["Our DFT code, r²SCAN single point with density of states (12 atoms, 9×9×9 k-mesh, 17×17×17 k-mesh for the density of states, spin-polarised): 2.6 min on 16 vCPUs (AMD EPYC)."]}}